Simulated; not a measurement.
{"formula": "LiLuSn", "space_group": "P6_3mc", "property": "Bader charges", "method": {"name": "r²SCAN, with Bader's analysis of the density", "program": "our DFT code", "known_error": "In our tests on over 100 crystals, our DFT code's and VASP's mean charges of an element differed by 0.01 e in the median, and by about 0.3 e at most, in perchlorates, where our DFT code's match a calculation with all the electrons."}, "notes": ["A Bader charge is not an oxidation state: in a salt it's usually smaller, and in an alloy it also counts how the atoms share the space.", "Our own script averages the atoms' charges, and gives any maximum of the density on a bond between two like atoms of a non-metal or metalloid to those atoms.", "Electrons between the atoms, as in an electride, count as an atom's unless the density has a maximum there.", "The values leave out spin–orbit coupling."], "structure": {"cell": {"a": 9.233, "c": 7.092}, "sites": [["Li", "2b", "1/3", "2/3", 0], ["Li", "6c", 0.1668, 0.8332, 0.3886], ["Lu", "2a", 0, 0, 0.1773], ["Lu", "6c", 0.489, 0.511, 0.6837], ["Sn", "2b", "1/3", "2/3", 0.4199], ["Sn", "6c", 0.1667, 0.8333, 0.9455]], "relaxed_in": "r²SCAN", "starting_structure": "a calculated one from the Materials Project"}, "values": {"mean_charges_e": {"Li": 0.84, "Lu": 1.48, "Sn": -2.31}, "mean_basin_volumes_Å3": {"Li": 3.5, "Lu": 18.0, "Sn": 43.9}}, "ground_state": {"method": "r²SCAN", "program": "our DFT code", "energy_above_hull_meV_per_atom": 0, "magnetic_order": "none"}, "run_times": {"this_property": ["Our DFT code, r²SCAN single point with Bader charges (24 atoms, 252 k-points): 43 s on 16 vCPUs (AMD EPYC)."]}}